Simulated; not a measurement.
{"formula": "BiSbTe3", "space_group": "R3m", "property": "point defect", "of": {"defect": "Te on Bi's site"}, "method": {"name": "r²SCAN+rVV10 supercell at one k-point, searched from several starting structures in PBEsol, corrected for its size, and set against HSE06's band edges", "program": "VASP 6.6.1, with our DFT code for the band edges and the permittivity, and pydefect 0.10.1 for the correction", "known_error": "This sort of defect wasn't checked systematically, but donors' levels deeper than 0.1 eV were 0.4 eV from measured ones on average, and anion vacancies' 0.6 eV; formation energies were 0.5 eV off for Schottky and Frenkel pairs, nearly all in halides, and a like calculation of neutral oxygen vacancies was 0.8 eV off."}, "notes": ["The remaining notes are on the crystal's structure and ground state.", "Without spin–orbit coupling, the gap in r²SCAN+rVV10 of a compound of Pb, Bi or Po can be far wider than the real one, as it is in PbTe and Bi₂Te₃.", "With spin–orbit coupling a gap in r²SCAN+rVV10 is usually too narrow, so it needn't be nearer the real one than the gap without."], "caution": "Some of these results are doubtful; see the notes after them.", "values": {"host_band_gap_eV": 0.64, "stable_charges": [1, -1], "transition_levels": [{"charges": "+1/-1", "above_valence_band_eV": 0.38, "below_conduction_band_eV": 0.26}], "formation_energy_with_fermi_level_at_valence_band_top_eV": {"+1": 0.25, "-1": 1.01}, "formation_energy_with_fermi_level_in_mid_gap_eV": 0.57, "growth_for_these_energies": {"favours_the_defect": "most", "chemical_potentials_from_elements_at_0_K_eV": {"Te": 0.0, "Bi": -0.67}, "in_equilibrium_with": ["elemental Te", "solid BiSb₃Te₆ from the Materials Project"]}, "opposite_growth": {"chemical_potentials_from_elements_at_0_K_eV": {"Te": -0.22, "Bi": -0.34}, "in_equilibrium_with": ["elemental Sb", "solid Bi₂Te₃ from the Materials Project"], "adds_to_formation_energy_eV": 0.56}}, "structure": {"cell": {"a": 4.338, "c": 31.251}, "sites": [["Bi", "3a", 0, 0, 0], ["Sb", "3a", 0, 0, 0.2046], ["Te", "3a", 0, 0, 0.3893], ["Te", "3a", 0, 0, 0.6006], ["Te", "3a", 0, 0, 0.8181]], "relaxed_in": "r²SCAN+rVV10", "starting_structure": "a calculated one from the Materials Project"}, "ground_state": {"method": "r²SCAN+rVV10", "program": "our DFT code", "energy_above_hull_meV_per_atom": 2, "magnetic_order": "none"}, "notes_on_the_results": {"notes": ["Charges from +1 to −1 were calculated, in a supercell of 50 atoms whose images lie 11.5 Å apart. There, at one mean-value k-point, away from Γ, VASP relaxed ten defect structures with PBEsol, and then, with r²SCAN+rVV10, the best at each charge that the defect held. A relaxation stops, often at its first step in the second functional, once it is predicted to gain under 4 meV more in the first or 8 meV in the second, and that gain is counted. One that runs out of steps may have up to 50 meV left. The size correction (after Kumagai and Oba) uses a static permittivity of 23 to 150 by axis, from our DFT code's perturbation theory with r²SCAN. That functional gives this crystal a direct gap of only 0.51 eV, so the permittivity is a rough one, from a coarse k-mesh that avoids the points of high symmetry.", "Aligned by the mean electrostatic potential, HSE06's valence-band top lies 0.14 eV below r²SCAN+rVV10's, and its conduction-band bottom 0.03 eV above r²SCAN+rVV10's, whose gap is 0.47 eV with the supercell's settings. Spin–orbit coupling is left out, and may narrow that gap by up to about 1 eV. Unless it is said below, a deep level stays put while those edges move, so its depth changes by that edge's shift.", "The level (+1/−1) takes more than one electron at once (negative U), and there the charge 0 lies 0.26 eV higher by a hydrogen-like estimate.", "At a charge of +1, it has 6 Te at 2.97 to 3.16 Å, where Bi had 6 Te at 3.05 to 3.25 Å. At a charge of −1, it has 3 Te at 2.89 to 2.94 Å, where Bi had 6 Te at 3.05 to 3.25 Å (of which 3 Te are now 4.27 to 4.35 Å away), and lies 1.5 Å off the site.", "These energies put the crystal 2 meV per atom above its competing phases of other formulas, which is within the functional's error, so it is taken as level with them, which narrows the chemical potentials' range or fixes them.", "Places off the site weren't searched at a charge of +1, and so small an ion may lie lower at one. Only the nearest neighbours are listed, so longer bonds may be left out."]}, "run_times": {"this_property": ["Our DFT code, r²SCAN single point, 2 runs (5 atoms): 9 s (64 k-points) and 10 s (338 k-points) on 4 vCPUs.", "Our DFT code, r²SCAN single point with band energies, 4 runs (5 atoms): from 8 s (144 k-points, bands at 14 k-points) to 15 s (144 k-points, bands at 88 k-points) on 4 vCPUs, summing to 39 s.", "Our DFT code, HSE06 single point with band energies (5 atoms, 100 k-points, bands at 9 k-points): 97 s on 16 vCPUs (AMD EPYC).", "Our DFT code, r²SCAN DFPT permittivity and Born charges with their ground state (5 atoms, 50 k-points): 2.5 min on 4 vCPUs (AMD EPYC).", "Our DFT code, r²SCAN DFPT Γ-point phonons with their ground state (5 atoms, 50 k-points): 6.8 min on 4 vCPUs (Intel Xeon 6975P-C).", "pydefect, finite-size charge corrections, 9 runs: 2 to 4 s each on 4 vCPUs, summing to 26 s.", "Its runs, timed or not, include those on the perfect crystal, and any on an element, but not those behind its hull of competing phases."]}}